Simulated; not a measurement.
{"formula": "CoPd12Sn3", "space_group": "P4/mmm", "property": "magnetic ground state among collinear orders", "method": {"name": "r²SCAN", "program": "dft", "known_error": "On metals of V to Ni other than oxides and halides in our tests, it told rightly whether a magnet has a net moment or is an antiferromagnet in 82 of 96, made strong magnets' net moments 14% too large on average, and gave moments to 13 of 22 that have no magnetic order. Its competing phases and elements may have used any of our builds. Put on one zero, their energies agreed within 0.13 meV per atom in nine of ten, but about one magnetic run in fifty ended in another state."}, "notes": ["The moments are spins alone, and a site's is that within a sphere whose radius is about 0.4 of its atom's shortest bond.", "A label such as Pd1 counts that element's sites, in the structure's order.", "The values with spin–orbit coupling rest on a further run, with no atom moved and the spins started along c. All the others leave it out.", "Moments that are too large can reverse the polarisation's sign, as they do in iron.", "r²SCAN puts the magnetic metals Cr, Fe and Co too low in energy beside many of their compounds, so one that has been made can seem unstable, most of all where that element is among its competing phases.", "In our tests r²SCAN made most magnetic metals' net moments too large, a few by over half. A weak moment can be several times too large, and even a large one may not be real."], "caution": "Some of these results are doubtful; see the notes after them.", "structure": {"cell": {"a": 3.971, "c": 15.818}, "sites": [["Co", "1a", 0, 0, 0], ["Pd", "1c", 0.5, 0.5, 0], ["Pd", "1d", 0.5, 0.5, 0.5], ["Pd", "2h", 0.5, 0.5, 0.2458], ["Pd", "4i", 0, 0.5, 0.1175], ["Pd", "4i", 0, 0.5, 0.3723], ["Sn", "1b", 0, 0, 0.5], ["Sn", "2g", 0, 0, 0.2438]], "relaxed_in": "r²SCAN", "starting_structure": "a calculated one from the Alexandria database"}, "values": {"magnetic_order": "ferromagnetic", "kind_of_order_is_decided_in_this_method": false, "net_moment_μB_per_formula_unit": 3.35, "magnetisation_T": 0.16, "site_moments_μB": {"Co": 2.39, "Pd1": 0.26, "Pd3": 0.06, "Pd4": 0.16}, "spin_polarisation_at_fermi_level_percent": -21, "with_spin_orbit": {"sizes_of_spin_moments_μB": {"Co": 2.4, "Pd": {"from": 0.02, "to": 0.27}}, "net_spin_moment_μB_per_formula_unit": 3.4}, "without_it_on_the_same_k_points": {"sizes_of_spin_moments_μB": {"Co": 2.4, "Pd": {"from": 0.02, "to": 0.28}}, "net_spin_moment_μB_per_formula_unit": 3.44}, "list_of_orders": [{"order": "parallel spins", "energy_meV_per_magnetic_atom": 0}, {"order": "spins opposed in none of the Co–Co pairs at 3.97 Å and all at 15.82 Å", "energy_meV_per_magnetic_atom": 5.7}, {"order": "spins opposed in all of the Co–Co pairs at 3.97 Å and none at 15.82 Å", "energy_meV_per_magnetic_atom": 32}, {"order": "spins opposed in all of the Co–Co pairs at 3.97 Å and all at 15.82 Å", "energy_meV_per_magnetic_atom": 33}]}, "ground_state": {"method": "r²SCAN", "program": "dft", "energy_above_hull_meV_per_atom": 27}, "notes_on_the_results": {"notes": ["By their coarse meshes of k-points, the list's energies can be several meV off.", "The polarisation is averaged over about 0.1 eV, and is negative since it favours the minority spin.", "The magnetic order is undecided, since the lowest states are too close to rank with confidence. One of them has opposed spins and no net moment, and the values are for another.", "This is the lowest state found from eight collinear starts. The list's distances and energies, per Co, are from rougher runs with fewer k-points, on the structure relaxed from parallel spins. With the full k-points, and relaxed only where that promised a gain, the best other state lies 3.1 meV per Co higher. The list leaves out further states, from +40 up."]}}